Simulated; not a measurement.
{"formula": "CaLa2Co", "space_group": "R3m", "property": "relaxed structure and formation energy", "method": {"name": "r²SCAN", "program": "dft", "known_error": "On alloys and other crystals with few anions or none in our tests, it missed measured formation enthalpies by 0.05 eV per atom and volumes by 1.5% on average. Its competing phases and elements may have used any of our builds. Put on one zero, their energies agreed within 0.13 meV per atom in nine of ten, but about one magnetic run in fifty ended in another state."}, "notes": ["A learned potential took the relaxation's first steps, and DFT finished it. No distortion of lower symmetry was looked for, except any that an order of spins or orbitals brings, so the crystal may be unstable against one.", "In our tests the cohesive energies of 22 transition metals missed by 0.4 eV per atom on average, and a compound carries its elements' errors in proportion.", "The states at the Fermi level are averaged over about 0.1 eV.", "A label such as La1 counts that element's sites, in the structure's order.", "Our list of phases has no other structure of this formula, so none was compared.", "r²SCAN puts the magnetic metals Cr, Fe and Co too low in energy beside many of their compounds, so one that has been made can seem unstable, most of all where that element is among its competing phases. In our tests, the formation energies of CoSb, Co₂P, Zr₂Co, HfCo₂, FeGe, FeSi and Cr₃Si lay about 0.1 to 0.2 eV per atom above measured ones, but those of Pt's alloys with Cr or Fe (CrPt₃, FePt, FePt₃ and Fe₃Pt) lay about as far below."], "structure": {"cell": {"a": 4.013, "c": 29.563}, "sites": [["Ca", "3a", 0, 0, 0], ["La", "3a", 0, 0, 0.219], ["La", "3a", 0, 0, 0.4511], ["Co", "3a", 0, 0, 0.836]], "relaxed_in": "r²SCAN", "before_relaxation": {"source": "a calculated one from the Alexandria database", "space_group": "R3m", "cell": {"a": 4.034, "c": 29.051}, "sites": [["Ca", "3a", 0, 0, 0], ["La", "3a", 0, 0, 0.2197], ["La", "3a", 0, 0, 0.4503], ["Co", "3a", 0, 0, 0.8355]]}}, "values": {"formation_energy_eV_per_atom": null, "energy_above_hull_meV_per_atom": null, "cohesive_energy_eV_per_atom": 3.63, "band_gap_eV": 0.0, "states_at_fermi_level_per_eV_per_atom": 0.78, "unenhanced_sommerfeld_coefficient_mJ_per_K2_per_mol_of_atoms": 1.85, "density_g_per_cm3": 4.55, "volume_Å3_per_atom": 34.36, "magnetic_order": "antiferromagnetic", "kind_of_order_is_decided_in_this_method": false, "net_moment_μB_per_formula_unit": 0.0, "dimensions_of_bonding": 3, "is_polar": true, "nearest_neighbours_Å": {"La–Co": 2.74, "Ca–Ca": 4.01}, "neighbours": {"Ca": "6 Ca at 4.01 Å and 6 La (3 at 4.10 and 3 at 4.18 Å) [anticuboctahedron]", "La1": "3 Co at 2.74 Å, 9 La (3 at 3.78 and 6 at 4.01 Å) and 3 Ca at 4.10 Å", "La2": "3 Co at 2.77 Å, 9 La (3 at 3.78 and 6 at 4.01 Å) and 3 Ca at 4.18 Å", "Co": "6 La (3 at 2.74 and 3 at 2.77 Å) [octahedron, angles 87 to 94°]"}, "lowest_mixture_of_other_formulas": [{"formula": "La4Co", "space_group": "I4_1/amd", "share_of_atoms": 0.417, "formation_energy_eV_per_atom": null, "structure_is_from": "Alexandria"}, {"formula": "LaCo", "space_group": "P6_3/mmc", "share_of_atoms": 0.333, "formation_energy_eV_per_atom": null, "structure_is_from": "our own calculations"}, {"formula": "Ca", "share_of_atoms": 0.25}], "energy_above_that_mixture_meV_per_atom": null}, "notes_on_the_results": {"notes": ["The hull is built from a list of measured and predicted phases of these elements, in the same method. Most of those were relaxed by a learned potential and then loosely by DFT, which in a few left the potential's cell as it was. Unlike the crystal, the competing phases and elements weren't searched for opposed orders of spins that no one atom holds, which could lower some of them.", "The formation energy is relative to fcc Ca, double hcp La and ferromagnetic fcc Co (lower in r²SCAN than its usual form).", "The relaxed crystal is itself among the listed phases, one from Alexandria.", "The magnetic order is undecided, since the lowest states are too close to rank with confidence. Each spin is spread over several atoms or lies between them. The spin density's absolute value adds up to 1.04 μB per formula unit, and the moments within atomic spheres, without their signs, to 0.13. The state that counts as parallel spins has a net moment of 0.36 μB per formula unit, though part of that state's own spin density is opposed, so that its absolute value adds up to 1.03. DFT often gives a metal weak moments that the real one lacks, so this one's may not be real."]}, "run_times": {"relaxation_and_ground_state": ["The learned potential PET-OMat, first guess at the structure, which DFT may not use (4 atoms): 7 s on 4 vCPUs (Intel Xeon).", "r²SCAN single point, 19 runs: from 11 s (4 atoms, 392 k-points, light settings) to 11 min (8 atoms, 1,323 k-points, spin-polarised) on 4 vCPUs, summing to 41 min.", "r²SCAN single point, 2 runs (8 atoms, spin-polarised): 23 s (196 k-points, light settings) and 3.8 min (2,312 k-points) on 16 vCPUs.", "r²SCAN relaxation, 3 runs (4 atoms): from 26 s (2,000 k-points, 5 steps) to 1.9 min (2,000 k-points, spin-polarised, 4 steps) on 16 vCPUs (AMD EPYC), summing to 3.1 min.", "r²SCAN relaxation (8 atoms, 169 k-points, spin-polarised, 4 steps): 1.7 min on 4 vCPUs (Intel Xeon).", "r²SCAN single point, 2 runs (8 atoms, spin-polarised): 29 min (2,312 k-points) and 39 min (1,323 k-points) on 4 vCPUs (Intel Xeon).", "r²SCAN single point with band energies (8 atoms, 1,323 k-points, bands at 111 k-points, spin-polarised): 15 min on 4 vCPUs (Intel Xeon).", "Together these used 10 vCPU-hours."]}}